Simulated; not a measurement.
{"formula": "Ba2CoNbO6", "space_group": "I4/mmm", "property": "phonon spectrum", "method": {"name": "harmonic phonons by finite displacements in r²SCAN+U", "program": "The DFT code for the forces and phonopy 4.13 for the interpolation, with our own scripts for the force constants and sums", "known_error": "In our tests of r²SCAN on magnetic insulators, mostly with a U, the highest optical frequency at Γ, without any longitudinal shift, was typically 1% from the measured one and at worst 35% (17 crystals), and the entropy, which lacks the spins' part, up to 22% too low (4)."}, "notes": ["The force constants are from frozen waves at 6 distinct wavevectors, on a superlattice that is at least 11 Å across.", "Its magnetic state has less symmetry than its space group, as has any distortion that comes with it, which can split modes, and where it makes two kinds of one named point, the softer is listed.", "The LO–TO splitting is from Born charges and ε∞ found by perturbation theory with PBEsol+U, on the crystal as relaxed in PBEsol+U, with a U of 3.32 eV on Co, so the longitudinal modes and the highest frequency are less sure than the rest.", "The sums over the modes are given whether or not the crystal survives to each temperature, and leave out anharmonicity, thermal expansion and the spins' part.", "An instability between the calculated wavevectors could be missed, as could a weak one to a uniform strain.", "The Debye temperature is that of a Debye spectrum with the same mean frequency, and can lie far from the usual one, which rests on the sound waves.", "The dispersion's lines are in the reciprocal axes of the conventional cell, and run from Γ up to the wave that doubles the primitive cell. A point with * is interpolated, which is least sure for the lowest branches, and can make a real mode imaginary. At ζ = 0 the longitudinal modes have their shift for that direction. The moments make some equivalent directions unlike. Each line is only one of those, and its indices don't say which.", "Wavevectors q are in the reciprocal axes of the conventional cell.", "The remaining notes are on the crystal's structure and ground state.", "In our tests on oxides, the gap in r²SCAN with a U missed measured ones by 0.5 eV on average, and was about as often too wide as too narrow.", "r²SCAN+U can choose the wrong magnetic order, or give one to a crystal that really has none.", "With a U, an order of the d orbitals can distort a crystal far more than it really does."], "caution": "Some of these results are doubtful; see the notes after them.", "structure": {"cell": {"a": 5.812, "c": 7.888}, "sites": [["Ba", "4d", 0, 0.5, 0.25], ["Co", "2a", 0, 0, 0], ["Nb", "2b", 0, 0, 0.5], ["O", "4e", 0, 0, 0.2416], ["O", "8h", 0.259, 0.259, 0]], "relaxed_in": "r²SCAN+U (U = 2.3 eV on Co)", "starting_structure": "a calculated one from the Materials Project"}, "values": {"has_imaginary_modes": false, "highest_frequency_cm-1": 769, "optical_frequencies_at_gamma_cm-1": [78, 122, 122, 129, 146, 149, 149, 151, 151, 164, 170, 170, 263, 281, 281, 320, 320, 336, 406, 406, 406, 452, 499, 508, 508, 508, 768], "frequencies_at_zone_boundary_cm-1": {"q = (1/2, 1/2, 0)": [72, 97, 98, 100, 102, 125, 142, 144, 148, 170, 172, 203, 208, 265, 266, 278, 291, 303, 338, 368, 370, 377, 408, 443, 469, 486, 495, 521, 666, 742], "q = (1/2, 0, 1/2)": [87, 90, 98, 100, 106, 110, 170, 176, 176, 194, 216, 218, 219, 232, 256, 265, 284, 306, 328, 355, 371, 386, 416, 442, 455, 461, 517, 534, 697, 747], "q = (0, 0, 1)": [94, 94, 97, 98, 101, 101, 137, 137, 148, 190, 217, 217, 265, 278, 279, 294, 294, 305, 341, 341, 367, 367, 411, 453, 484, 490, 490, 513, 687, 723]}, "dispersion_cm-1": {"(ζ, 0, 0)": {"ζ = 0": [0, 0, 0, 79, 122, 122, 129, 146, 149, 149, 151, 153, 164, 170, 263, 269, 281, 281, 320, 336, 406, 406, 406, 422, 452, 499, 508, 509, 638, 768], "ζ = 1/2*": [65, 66, 99, 112, 113, 119, 125, 163, 172, 177, 206, 210, 220, 222, 248, 271, 295, 314, 324, 325, 385, 386, 425, 434, 444, 484, 490, 531, 676, 740], "ζ = 1": [94, 94, 97, 98, 101, 101, 137, 137, 148, 190, 217, 217, 265, 278, 279, 294, 294, 305, 341, 341, 367, 367, 411, 453, 484, 490, 490, 513, 687, 723]}, "(ζ, ζ, 0)": {"ζ = 0": [0, 0, 0, 79, 122, 122, 129, 146, 149, 149, 151, 153, 164, 170, 263, 269, 281, 281, 320, 336, 406, 406, 406, 422, 452, 499, 508, 509, 638, 768], "ζ = 1/4*": [53, 68, 101, 103, 112, 114, 129, 147, 159, 160, 165, 167, 205, 222, 227, 281, 282, 292, 330, 333, 398, 399, 412, 425, 468, 498, 499, 503, 657, 756], "ζ = 1/2": [72, 97, 98, 100, 102, 125, 142, 144, 148, 170, 172, 203, 208, 265, 266, 278, 291, 303, 338, 368, 370, 377, 408, 443, 469, 486, 495, 521, 666, 742]}, "(0, 0, ζ)": {"ζ = 0": [0, 0, 0, 122, 122, 129, 143, 149, 149, 151, 151, 164, 170, 170, 263, 281, 281, 320, 320, 335, 406, 406, 406, 417, 452, 499, 508, 508, 659, 768], "ζ = 1/2*": [80, 80, 108, 108, 114, 116, 154, 155, 177, 191, 191, 204, 228, 229, 261, 284, 291, 292, 326, 328, 396, 397, 420, 430, 456, 504, 504, 515, 689, 762], "ζ = 1": [94, 94, 97, 98, 101, 101, 137, 137, 148, 190, 217, 217, 265, 278, 279, 294, 294, 305, 341, 341, 367, 367, 411, 453, 484, 490, 490, 513, 687, 723]}}, "density_of_states": {"bin_width_cm-1": 40, "percent_of_modes": [0, 2, 16, 6, 12, 8, 8, 8, 6, 6, 7, 5, 7, 2, 0, 0, 1, 2, 3, 0]}, "mean_frequency_cm-1": 298, "mean_frequency_by_element_cm-1": {"Ba": 113, "Co": 217, "Nb": 242, "O": 382}, "debye_temperature_of_the_mean_frequency_K": 571, "widest_gap_cm-1": 104, "branch_groups": [{"branches": 28, "range_cm-1": [0, 534], "kinetic_energy_percent": {"O": 57, "Ba": 21, "Co": 11, "Nb": 11}}, {"branches": 1, "range_cm-1": [638, 701], "kinetic_energy_percent": {"O": 93}}, {"branches": 1, "range_cm-1": [723, 769], "kinetic_energy_percent": {"O": 99}}], "zero_point_energy_meV_per_atom": 55.3, "vibrational_free_energy_meV_per_atom": {"50 K": 55, "100 K": 53, "200 K": 42, "298 K": 22, "600 K": -76, "1000 K": -264}, "vibrational_entropy_J_per_K_mol_atoms": {"50 K": 1.6, "100 K": 6.1, "200 K": 15.4, "298 K": 23.0, "600 K": 38.6, "1000 K": 50.9}, "isochoric_heat_capacity_J_per_K_mol_atoms": {"50 K": 3.7, "100 K": 9.7, "200 K": 17.2, "298 K": 20.5, "600 K": 23.6, "1000 K": 24.4}, "isochoric_specific_heat_at_298_K_J_per_g_K": 0.393, "mean_on_site_force_constant_N_per_m": {"Ba": 120, "Co": 198, "Nb": 409, "O": 161}, "rms_displacement_along_one_axis_at_298_K_Å": {"Ba": 0.074, "Co": 0.07, "Nb": 0.06, "O": 0.081}, "rms_displacement_along_one_axis_at_0_K_Å": {"Ba": 0.034, "Co": 0.04, "Nb": 0.032, "O": 0.058}, "rms_displacement_by_axis_at_298_K_Å": {"Ba": {"c": 0.073, "perpendicular to c": 0.074}, "Co": {"c": 0.063, "perpendicular to c": 0.074}, "Nb": {"c": 0.07, "perpendicular to c": 0.055}, "O": {"c": 0.08, "perpendicular to c": 0.081}}}, "ground_state": {"method": "r²SCAN+U", "program": "dft", "energy_above_hull_meV_per_atom": 27, "magnetic_order": "antiferromagnetic", "kind_of_order_is_decided_in_this_method": false}, "notes_on_the_results": {"notes": ["The optical frequencies at Γ are without the shift of the longitudinal modes, which takes none above the highest.", "The zone's boundary is listed only where a wave doubles the cell. The softest mode there has 52% of its kinetic energy on Nb, 36% on Ba and 12% on Co. Nb moves furthest.", "The forces are those of its calculated antiferromagnetic order at 0 K.", "Its d or f orbitals are ordered, and how its modes split depends on which of their states the search found.", "The remaining notes are on the crystal's structure and ground state.", "The crystal's relaxation began in space group Fm-3m with 10 atoms in the primitive cell, and didn't keep that symmetry.", "The crystal lies 27 meV per atom above another structure of this formula, one built by analogy with a form of Ba₂CrNbO₆, in space group P6_3/mmc."]}, "run_times": {"this_property": ["r²SCAN+U single point, 85 runs (spin-polarised): from 25 s (20 atoms, 96 k-points) to 3.5 min (40 atoms, 48 k-points) on 16 vCPUs, summing to 2.5 h.", "PBEsol+U single point, 4 runs (20 atoms, spin-polarised): from 11 s (24 k-points, light settings) to 24 s (32 k-points) on 4 vCPUs (Intel Xeon), summing to 70 s.", "PBEsol+U single point (20 atoms, 192 k-points, spin-polarised): 35 s on 16 vCPUs (Intel Xeon).", "PBEsol+U search for the lowest filling of the orbitals, 2 runs (20 atoms, 15 k-points, spin-polarised, light settings): 11 to 53 s each on 4 vCPUs (Intel Xeon).", "PBEsol+U relaxation (20 atoms, 32 k-points, spin-polarised, 7 steps): 20 s on 16 vCPUs (Intel Xeon).", "PBEsol+U single point with band energies, 2 runs (20 atoms, 192 k-points, spin-polarised): 32 s (bands at 44 k-points) and 50 s (bands at 88 k-points) on 16 vCPUs (Intel Xeon).", "PBEsol+U DFPT permittivity and Born charges with their ground state (20 atoms, 96 k-points, further k-points of its own for the field's response, spin-polarised): 3.0 min on 16 vCPUs (Intel Xeon).", "phonopy, phonon spectrum and thermal properties from given force constants (10 atoms): 4 s on 4 vCPUs (AMD EPYC).", "phonopy, phonon density of states from given force constants (10 atoms): 2 s on 4 vCPUs (AMD EPYC).", "phonopy, phonon dispersion from given force constants (10 atoms): 2 s on 4 vCPUs (AMD EPYC).", "Together these used 41 vCPU-hours."]}}